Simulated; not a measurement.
{"formula": "SnS", "space_group": "Amm2", "property": "relaxed structure and formation energy", "method": {"name": "r²SCAN+rVV10", "program": "dft", "known_error": "On crystals of molecules or chains in our tests, it missed measured formation enthalpies by 0.07 eV per atom and volumes by 3% on average. Its competing phases and elements may have used any of our builds. Put on one zero, their energies agreed within 0.13 meV per atom in nine of ten, but about one magnetic run in fifty ended in another state."}, "notes": ["A learned potential took the relaxation's first steps, and DFT finished it. No distortion of lower symmetry was looked for, except any that an order of spins or orbitals brings, so the crystal may be unstable against one.", "The values with spin–orbit coupling rest on a further run, with no atom moved. All the others leave it out.", "The hull is built from a list of measured and predicted phases of these elements, in the same method. Most of those were relaxed by a learned potential and then loosely by DFT, which in a few left the potential's cell as it was.", "The states at the Fermi level are averaged over about 0.1 eV.", "A label such as Sn1 counts that element's sites, in the structure's order.", "The formation energy is relative to grey Sn and orthorhombic S₈."], "structure": {"cell": {"a": 3.914, "b": 9.402, "c": 8.357}, "sites": [["Sn", "2a", 0, 0, 0], ["Sn", "4e", 0.5, 0.2137, 0.2483], ["S", "2b", 0.5, 0, 0.7865], ["S", "4d", 0, 0.2049, 0.4513]], "relaxed_in": "r²SCAN+rVV10", "before_relaxation": {"source": "a calculated one from the Alexandria database", "space_group": "Amm2", "cell": {"a": 3.951, "b": 9.728, "c": 8.465}, "sites": [["Sn", "2a", 0, 0, 0], ["Sn", "4e", 0.5, 0.2209, 0.2451], ["S", "2b", 0.5, 0, 0.787], ["S", "4d", 0, 0.212, 0.4487]]}}, "values": {"formation_energy_eV_per_atom": -0.426, "energy_above_hull_meV_per_atom": 96, "cohesive_energy_eV_per_atom": 3.7, "band_gap_eV": 0.0, "states_at_fermi_level_per_eV_per_atom": 0.04, "unenhanced_sommerfeld_coefficient_mJ_per_K2_per_mol_of_atoms": 0.1, "density_g_per_cm3": 4.88, "volume_Å3_per_atom": 25.63, "magnetic_order": "none", "formation_energy_with_spin_orbit_eV_per_atom": -0.417, "band_gap_with_spin_orbit_eV": 0.0, "states_at_fermi_level_with_spin_orbit_per_eV_per_atom": 0.04, "dimensions_of_bonding": 1, "is_polar": true, "nearest_neighbours_Å": {"Sn–S": 2.59}, "neighbours": {"Sn1": "4 S (2 at 2.65 and 2 at 2.80 Å) [SnS₄, all to one side, with angles of 84, 95 and 163°]", "Sn2": "5 S (2 at 2.59, 1 at 2.71 and 2 at 3.25 Å)", "S1": "4 Sn (2 at 2.65 and 2 at 2.71 Å)", "S2": "5 Sn (2 at 2.59, 1 at 2.80 and 2 at 3.25 Å)"}, "shortest_distances_of_other_pairs_Å": {"Sn–Sn": 3.49}, "lowest_mixture_of_other_formulas": [{"formula": "Sn2S3", "space_group": "Pnma", "share_of_atoms": 0.833, "formation_energy_eV_per_atom": -0.523, "structure_is_from": "the Materials Project"}, {"formula": "Sn", "share_of_atoms": 0.167}], "energy_above_that_mixture_meV_per_atom": 9}, "measured": ["Measured on SnS (alpha-SnS, orthorhombic Pnma): band gap 1.05 eV.", "Measured on SnS (orthorhombic, Pnma): band gap 1.09 eV (300 K).", "Measured on SnS (orthorhombic, Pnma): band gap 1.08 eV.", "Measured on SnS (Pnma): cohesive energy 682 kJ/mol (heats of formation).", "Measured on SnS (orthorhombic, Pnma): density 5.22 g/cm³ (298 K).", "Measured on SnS (herzenbergite, Pnma): density 5.197 g/cm³ (calculated from cell, X-ray).", "Measured on SnS (Pnma): formation enthalpy -100 kJ/mol (298 K).", "Measured on SnS (Pnma): formation enthalpy -24.3 kcal/mol (298 K).", "Measured on SnS (Pnma): formation enthalpy -0.5182 eV/atom (298 K).", "Measured on SnS (Pnma): volume 24.54 Å³/atom (diffraction).", "Measured on SnS (Pnma): volume 24.19 Å³/atom (diffraction)."], "notes_on_the_results": {"notes": ["Through its 4 S, Sn1 shares edges with 4 Sn, and corners with 6 Sn (Sn–S–Sn 70 to 95°). Through its 5 S, Sn2 shares edges with 6 Sn, and corners with 7 Sn (Sn–S–Sn 70 to 166°).", "The strongest bonds, judged by their lengths, form chains, and the shortest contact between those is Sn–S at 3.25 Å.", "The crystal lies 96 meV per atom above another structure of this formula, a measured one (COD 8104281) in space group Pnma. That structure has a formation energy of −0.522 eV per atom and 24.6 Å³ per atom, and is listed with 8 atoms in its primitive cell. On its own mesh of k-points, that structure's gap is 1.1 eV in r²SCAN+rVV10.", "No moments survive from a start with parallel spins.", "It has no gap, as the valence and conduction bands overlap, by at least 0.66 eV.", "With spin–orbit coupling it has no gap, as the valence and conduction bands overlap by at least 0.65 eV. Without it there is none, as they overlap by at least 0.66 eV. The two overlaps come from different k-points, so a change in them needn't all be the coupling's."]}, "run_times": {"relaxation_and_ground_state": ["The learned potential PET-MAD, first guess at the structure, which DFT may not use (6 atoms): 13 s on 4 vCPUs (AMD EPYC).", "r²SCAN+rVV10 single point, 3 runs (6 atoms): from 6 s (216 k-points, light settings) to 16 s (216 k-points, spin-polarised, light settings) on 4 vCPUs (Intel Xeon), summing to 33 s.", "r²SCAN+rVV10 relaxation, 2 runs (6 atoms): 11 s (252 k-points, 9 steps) and 15 s (576 k-points, 6 steps) on 16 vCPUs (AMD EPYC).", "r²SCAN+rVV10 single point with band energies, 2 runs (6 atoms, 300 k-points): 8 s (bands at 228 k-points) and 17 s (bands at 781 k-points) on 16 vCPUs (AMD EPYC).", "r²SCAN+rVV10 single point with band energies (6 atoms, 300 k-points, bands at 30 k-points): 13 s on 4 vCPUs (Intel Xeon).", "r²SCAN+rVV10 single point with density of states (6 atoms, 128 k-points, 1,024-point k-mesh for the density of states): 6 s on 16 vCPUs (AMD EPYC).", "r²SCAN+rVV10+SOC single point with density of states (6 atoms, 128 k-points, 1,024-point k-mesh for the density of states): 25 s on 16 vCPUs (Intel Xeon).", "r²SCAN+rVV10+SOC single point with band energies (6 atoms, 128 k-points, bands at 10 k-points): 7 s on 16 vCPUs (AMD EPYC).", "Together these used 28 vCPU-minutes."]}}